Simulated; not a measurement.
{"formula": "Cu2MgSiSe2S2", "space_group": "Fmm2", "property": "point defect", "of": {"defect": "Zn on Cu's site"}, "method": {"name": "HSE06 supercell at one k-point, with the atoms held where r²SCAN left them after a search in PBEsol, and corrected for its size", "program": "VASP 6.6.1, with our DFT code for the band gap and the permittivities, and pydefect 0.10.1 for the correction"}, "notes": ["Charges from +1 to −1 were calculated, in a supercell of 48 atoms whose images lie 10.2 Å apart. There, at one mean-value k-point, away from Γ, VASP relaxed ten defect structures with PBEsol, and then, with r²SCAN, the best at each charge that the defect held. A relaxation stops, often at its first step in the second functional, once it is predicted to gain under 4 meV more in the first or 8 meV in the second, and that gain is counted. One that runs out of steps may have up to 50 meV left. The size correction (after Kumagai and Oba) uses a static permittivity of 8.5 to 8.9 by axis.", "Only the nearest neighbours are listed, so longer bonds may be left out.", "The remaining notes are on the crystal's structure and ground state.", "r²SCAN puts Cu's and Ag's filled d levels too high, so such a compound's gap is typically 0.6 to 1.1 eV too narrow, and can close."], "caution": "Some of these results are doubtful; see the notes after them.", "structure": {"cell": {"a": 7.811, "b": 7.832, "c": 10.548}, "sites": [["Cu", "8b", 0.25, 0.25, 0], ["Mg", "4a", 0, 0, 0.2234], ["Si", "4a", 0, 0, 0.7328], ["Se", "8c", 0, 0.2318, 0.864], ["S", "8d", 0.2214, 0, 0.6101]], "relaxed_in": "r²SCAN", "starting_structure": "a calculated one from the Open Quantum Materials Database"}, "values": {"host_band_gap_eV": 2.41, "stable_charges": [1, -1], "transition_levels": [{"charges": "+1/-1", "above_valence_band_eV": 2.24, "below_conduction_band_eV": 0.17}]}, "ground_state": {"method": "r²SCAN", "program": "our DFT code", "energy_above_hull_meV_per_atom": 25, "magnetic_order": "none"}, "notes_on_the_results": {"notes": ["VASP then ran HSE06 on four of the defect's structures and on the perfect cell, with the atoms held. Those are the states that were stable in r²SCAN or might become so, and the hybrid hasn't tested any other charge. The valence-band top is the perfect cell's highest level, moved by r²SCAN's step from its k-point to the true top, and the gap of 2.4 eV is HSE06's by our DFT code.", "As the Fermi level rises through the gap, the defect's charge goes from +1 to −1. (+1/−1) lies 2.24 eV above the valence-band top and 0.17 eV below the conduction-band bottom. It takes more than one electron at once (negative U), and there the charge 0 lies 0.13 eV higher by a hydrogen-like estimate.", "Counting from the valence-band top, the study from r²SCAN's energies, in the same gap, has (+1/−1) at 2.20 eV.", "At a charge of +1, it has 2 S at 2.36 Å and 2 Se at 2.42 Å, where Cu had 2 S at 2.29 Å and 2 Se at 2.43 Å. At a charge of −1, it has 1 Cu at 2.36 Å, 2 S at 2.40 Å, 1 Se at 2.58 Å and 1 Mg at 2.68 Å, where Cu had 2 S at 2.29 Å and 2 Se at 2.43 Å (of which 1 Se is now 3.30 Å away), and lies 1.0 Å off the site, and one Cu atom has moved 0.9 Å towards the defect's site.", "HSE06 often makes so wide a gap too narrow, by a few tenths of an eV or, in the widest, by over 2 eV, so levels may lie further from one edge or both than is given, and one just inside the true gap may be missed."], "on_the_method": {"known_error": "Twenty donors' levels were 0.13 eV from measured ones on average, but the eight deeper than 0.1 eV were 0.3 off and the worst 1.2."}}, "run_times": {"this_property": ["Our DFT code, r²SCAN single point (8 atoms, 4×4×4 k-mesh): 8 s on 4 vCPUs (AMD EPYC).", "Our DFT code, HSE06 single point with band energies (8 atoms, 4×4×4 k-mesh, bands at 3 k-points): 46 s on 16 vCPUs (AMD EPYC).", "Our DFT code, r²SCAN single point with band energies (8 atoms, 128 k-points, bands at 4 k-points): 9 s on 4 vCPUs (AMD EPYC).", "Our DFT code, r²SCAN DFPT Γ-point phonons, permittivity and Born charges with their ground state (8 atoms, 96 k-points, further k-points of its own for the field's response): 42 s on 16 vCPUs (AMD EPYC).", "pydefect, finite-size charge corrections, 15 runs: 2 to 3 s each on 4 vCPUs (AMD EPYC), summing to 38 s.", "Its runs, timed or not, include those on the perfect crystal, and the semilocal search for the defect's structures."]}}